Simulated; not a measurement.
{"series": "Pb on Si's site in different crystals", "what_changes": "the host, in order of its band gap", "about": "These values are gathered from the members' own records, and the series may have further members that aren't given here. A pair of members is compared in the methods that have both. The methods disagree on it if two put it in opposite orders, each by more than any stated margin, and it's otherwise too close to tell if one is within that margin. Signs are counted likewise. A percentage is null where the mean size is within the margin. Agreement between methods doesn't show that they're right.", "quantities": [{"quantity": "the donor level, at which it stops being positive, in eV below the conduction-band bottom", "methods_and_checks": ["Each member is one guest atom in a supercell at one k-point, corrected for the cell's size, and usually by a larger cell in r²SCAN, which in narrow gaps has four. With VASP its structures were searched for in PBEsol and relaxed in r²SCAN, with rVV10 where that is named. The hybrids HSE06 and DD-RSH-CAM, in our DFT code, start mainly from those and from each other's, and r²SCAN's levels are set against HSE06's band edges, so the three aren't independent. Spin–orbit coupling is left out. Where an element has several sites, members may be on different ones. A value that isn't settled is left out, and the members' own records have further doubts. On 104 measured levels r²SCAN was 14% of the gap off on average, which passed our mark. It missed on 3d metals on a site and in Ge. On 105 measured levels HSE06 was 13% of the gap off on average, which passed our mark. It missed on 3d metals on a site, on interstitials and in Ge. On 98 measured levels DD-RSH-CAM was 16% of the gap off on average, which passed our mark. It missed on 3d metals on a site, on interstitials, in Ge, on single acceptors, on interstitial hydrogen and on 3d metals. The tests of the method as it's run here weren't blind: the calculation, and our rules for which values count, were refined after results on those cases had been seen, though nothing was fitted to them. In earlier blind tests against measurement, all three passed our mark on hydrogen and missed it on single donors, and r²SCAN passed it on 3d metals and missed it on single acceptors. A level in the gap is never negative, so the tally of signs says nothing here."], "members": [{"member": "GeSi3 (P-4m2)", "note": "None was found in each method."}, {"member": "GeSi (F-43m)", "note": "None was found in each method."}, {"member": "Si (Fd-3m)", "note": "None was found in r²SCAN and HSE06. None is counted, though there may be one, in DD-RSH-CAM."}, {"member": "SiC (F-43m)", "note": "None was found in each method."}, {"member": "SiC (P6_3mc)", "note": "None was found in each method."}, {"member": "Si2CN4 (Aea2)", "note": "None was found in r²SCAN. It isn't settled in HSE06 and DD-RSH-CAM."}, {"member": "Si3N4 (P6_3/m)", "note": "None is counted, though there may be one, in r²SCAN and HSE06. It isn't settled in DD-RSH-CAM."}, {"member": "Si3N4 (P31c)", "note": "None was found in r²SCAN. None is counted, though there may be one, in HSE06. It isn't settled in DD-RSH-CAM."}, {"member": "Si2ON2 (Cmc2_1)", "note": "It rests on a trapped carrier's orbital in r²SCAN. It isn't settled in HSE06.", "r²SCAN": 6.19, "DD-RSH-CAM": 7.27}, {"member": "HfSiO4 (I4_1/amd)", "note": "It rests on a trapped carrier's orbital in r²SCAN. It isn't settled in HSE06 and DD-RSH-CAM. At a charge of +4 the larger supercell gave no usable energy for its lowest state.", "r²SCAN": 6.4}, {"member": "SiO2 (P3_221)", "note": "It rests on a trapped carrier's orbital in r²SCAN.", "r²SCAN": 6.58, "HSE06": 7.65, "DD-RSH-CAM": 8.66}], "agreement": {"margin": 0.05, "all methods": {"on_each_member's_sign": {"agree": 2, "disagree": 0}, "on_each_pair's_order": {"agree": 1, "disagree": 0}}, "DD-RSH-CAM against r²SCAN": {"on_each_member's_sign": {"agree": 2, "disagree": 0}, "on_each_pair's_order": {"agree": 1, "disagree": 0}, "mean_difference": 1.58, "mean_absolute_difference_as_percent_of_the_mean_size": 24.7, "mean_absolute_difference_in_changes_between_members_as_percent_of_their_mean_size": 256.4}}}, {"quantity": "the acceptor level, at which it turns negative, in eV above the valence-band top", "methods_and_checks": ["Each member is one guest atom in a supercell at one k-point, corrected for the cell's size, and usually by a larger cell in r²SCAN, which in narrow gaps has four. With VASP its structures were searched for in PBEsol and relaxed in r²SCAN, with rVV10 where that is named. The hybrids HSE06 and DD-RSH-CAM, in our DFT code, start mainly from those and from each other's, and r²SCAN's levels are set against HSE06's band edges, so the three aren't independent. Spin–orbit coupling is left out. Where an element has several sites, members may be on different ones. A value that isn't settled is left out, and the members' own records have further doubts. On 104 measured levels r²SCAN was 14% of the gap off on average, which passed our mark. It missed on 3d metals on a site and in Ge. On 105 measured levels HSE06 was 13% of the gap off on average, which passed our mark. It missed on 3d metals on a site, on interstitials and in Ge. On 98 measured levels DD-RSH-CAM was 16% of the gap off on average, which passed our mark. It missed on 3d metals on a site, on interstitials, in Ge, on single acceptors, on interstitial hydrogen and on 3d metals. The tests of the method as it's run here weren't blind: the calculation, and our rules for which values count, were refined after results on those cases had been seen, though nothing was fitted to them. In earlier blind tests against measurement, all three passed our mark on hydrogen and missed it on single donors, and r²SCAN passed it on 3d metals and missed it on single acceptors. A level in the gap is never negative, so the tally of signs says nothing here."], "members": [{"member": "GeSi3 (P-4m2)", "note": "None was found in each method."}, {"member": "GeSi (F-43m)", "note": "None was found in each method."}, {"member": "Si (Fd-3m)", "note": "None was found in r²SCAN and HSE06. None is counted, though there may be one, in DD-RSH-CAM."}, {"member": "SiC (F-43m)", "note": "None was found in each method."}, {"member": "SiC (P6_3mc)", "note": "None was found in each method."}, {"member": "Si2CN4 (Aea2)", "note": "It is (0/−2) in DD-RSH-CAM. It isn't settled in HSE06.", "r²SCAN": 2.42, "DD-RSH-CAM": 3.62}, {"member": "Si3N4 (P6_3/m)", "note": "It is (0/−2) in each method.", "r²SCAN": 3.16, "HSE06": 3.23, "DD-RSH-CAM": 4.04}, {"member": "ZrSiO4 (I4_1/amd)", "note": "It is (0/−2) in HSE06 and DD-RSH-CAM.", "r²SCAN": 3.97, "HSE06": 4.13, "DD-RSH-CAM": 5.29}, {"member": "Si3N4 (P31c)", "note": "It is (0/−2) in each method.", "r²SCAN": 3.31, "HSE06": 3.36, "DD-RSH-CAM": 4.18}, {"member": "Si2ON2 (Cmc2_1)", "note": "It is (0/−2) in r²SCAN and DD-RSH-CAM. It isn't settled in HSE06.", "r²SCAN": 3.74, "DD-RSH-CAM": 4.92}, {"member": "HfSiO4 (I4_1/amd)", "note": "It is (0/−2) in HSE06 and DD-RSH-CAM. At a charge of +4 the larger supercell gave no usable energy for its lowest state.", "r²SCAN": 4.2, "HSE06": 4.38, "DD-RSH-CAM": 5.58}, {"member": "SiO2 (P3_221)", "note": "It is (0/−2) in DD-RSH-CAM.", "r²SCAN": 4.64, "HSE06": 4.73, "DD-RSH-CAM": 7.02}], "agreement": {"margin": 0.05, "all methods": {"on_each_member's_sign": {"agree": 7, "disagree": 0}, "on_each_pair's_order": {"agree": 21, "disagree": 0}}, "DD-RSH-CAM against r²SCAN": {"on_each_member's_sign": {"agree": 7, "disagree": 0}, "on_each_pair's_order": {"agree": 21, "disagree": 0}, "mean_difference": 1.32, "mean_absolute_difference_as_percent_of_the_mean_size": 36.2, "mean_absolute_difference_in_changes_between_members_as_percent_of_their_mean_size": 60.3}, "HSE06 against r²SCAN": {"on_each_member's_sign": {"agree": 5, "disagree": 0}, "on_each_pair's_order": {"agree": 10, "disagree": 0}, "mean_difference": 0.11, "mean_absolute_difference_as_percent_of_the_mean_size": 2.9, "mean_absolute_difference_in_changes_between_members_as_percent_of_their_mean_size": 9.1}}}, {"quantity": "formation energy from the elements at 0 K, with the Fermi level in mid-gap, in eV", "methods_and_checks": ["The guest comes from its element at 0 K, and any atom that it replaces returns to its own, so no compound limits their chemical potentials. The Fermi level is in the middle of HSE06's gap, and each method has its own lowest charge there. The elements have r²SCAN's structures and magnetic orders in each method, but for weak moments and moves worth under 0.05 eV, and any change that r²SCAN found in a larger supercell is added in each. Unless it's noted otherwise, the r²SCAN and rev-vdW-DF2 values are VASP's, shifted by our DFT code's difference from it on single points in r²SCAN. The HSE06 value comes from the same code and supercells as its levels, with no dispersion forces. The rev-vdW-DF2 value comes from single points in VASP on r²SCAN's structures and spins, at each charge within 0.5 eV of the lowest in r²SCAN. HSE06's and rev-vdW-DF2's formation energies haven't been checked against measurements."], "members": [{"member": "GeSi3 (P-4m2)", "r²SCAN": 1.18, "HSE06": 1.22, "rev-vdW-DF2": 1.41}, {"member": "GeSi (F-43m)", "r²SCAN": 1.06, "HSE06": 1.1, "rev-vdW-DF2": 1.3}, {"member": "Si (Fd-3m)", "r²SCAN": 1.4, "HSE06": 1.4, "rev-vdW-DF2": 1.61}, {"member": "SiC (F-43m)", "r²SCAN": 4.94, "HSE06": 4.92, "rev-vdW-DF2": 5.02}, {"member": "SiC (P6_3mc)", "r²SCAN": 4.93, "HSE06": 4.91, "rev-vdW-DF2": 5.01}, {"member": "Si2CN4 (Aea2)", "r²SCAN": 5.58, "rev-vdW-DF2": 5.1}, {"member": "Si3N4 (P6_3/m)", "r²SCAN": 7.17, "HSE06": 7.17, "rev-vdW-DF2": 7.27}, {"member": "ZrSiO4 (I4_1/amd)", "r²SCAN": 9.46, "rev-vdW-DF2": 9.29}, {"member": "Si3N4 (P31c)", "note": "The charge in mid-gap is 0 in r²SCAN, 0 in HSE06, −2 in rev-vdW-DF2.", "r²SCAN": 7.07, "HSE06": 7.11, "rev-vdW-DF2": 7.04}, {"member": "Si2ON2 (Cmc2_1)", "r²SCAN": 7.33, "rev-vdW-DF2": 7.07}, {"member": "HfSiO4 (I4_1/amd)", "note": "At a charge of +4 the larger supercell gave no usable energy for its lowest state.", "r²SCAN": 9.56, "rev-vdW-DF2": 9.55}, {"member": "SiO2 (P3_221)", "r²SCAN": 7.96, "HSE06": 8.2, "rev-vdW-DF2": 7.52}], "agreement": {"margin": 0.1, "all methods": {"on_each_member's_sign": {"agree": 12, "disagree": 0}, "on_each_pair's_order": {"agree": 59, "disagree": 1, "too_close_to_tell": 6}}, "rev-vdW-DF2 against r²SCAN": {"on_each_member's_sign": {"agree": 12, "disagree": 0}, "on_each_pair's_order": {"agree": 59, "disagree": 1, "too_close_to_tell": 6}, "mean_difference": -0.0375, "mean_absolute_difference_as_percent_of_the_mean_size": 3.4, "mean_absolute_difference_in_changes_between_members_as_percent_of_their_mean_size": 8.1}, "HSE06 against r²SCAN": {"on_each_member's_sign": {"agree": 8, "disagree": 0}, "on_each_pair's_order": {"agree": 26, "disagree": 0, "too_close_to_tell": 2}, "mean_difference": 0.04, "mean_absolute_difference_as_percent_of_the_mean_size": 1.1, "mean_absolute_difference_in_changes_between_members_as_percent_of_their_mean_size": 2.4}}}]}